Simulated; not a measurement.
{"formula": "CsMgAcF6", "space_group": "Imma", "property": "relaxed structure and formation energy", "method": {"name": "r²SCAN", "program": "dft", "known_error": "On oxides and halides in our tests, it missed measured formation enthalpies by 0.07 eV per atom and volumes by 1% on average."}, "notes": ["A learned potential took the relaxation's first steps, and DFT finished it. No distortion of lower symmetry was looked for, except any that an order of spins or orbitals brings, so the crystal may be unstable against one.", "The values with spin–orbit coupling rest on a further run, with no atom moved. All the others leave it out.", "The hull is built from a list of measured and predicted phases of these elements, in the same method. Most of those were relaxed by a learned potential and then loosely by DFT, which in a few left the potential's cell as it was.", "A label such as F1 counts that element's sites, in the structure's order.", "The formation energy is relative to bcc Cs, hcp Mg, fcc Ac and F₂ molecules.", "Our list of phases has no other structure of this formula, so none was compared.", "Actinium has no stable isotope, so this crystal is radioactive.", "The gap of a halide in r²SCAN is typically 25 to 35% too narrow, by our tests."], "values": {"formation_energy_eV_per_atom": -3.904, "energy_above_hull_meV_per_atom": 77, "cohesive_energy_eV_per_atom": 5.15, "band_gap_eV": 7.02, "gap_is_direct": false, "least_direct_gap_eV": 7.06, "density_g_per_cm3": 5.1, "volume_Å3_per_atom": 18.03, "magnetic_order": "none", "formation_energy_with_spin_orbit_eV_per_atom": -3.902, "band_gap_with_spin_orbit_eV": 7.0, "least_direct_gap_with_spin_orbit_eV": 7.0, "dimensions_of_bonding": 3, "is_polar": false, "nearest_neighbours_Å": {"Mg–F": 1.98, "Ac–F": 2.44, "Cs–F": 3.02}, "neighbours": {"Cs": "11 F (9 at 3.02 to 3.25 and 2 at 3.80 Å) [1 more F at 4.14 Å]", "Mg": "6 F (4 at 1.98 and 2 at 2.02 Å) [MgF₆ octahedron, angles 81 to 99°]", "Ac": "8 F (2 at 2.44, 4 at 2.48 and 2 at 2.80 Å)", "F1": "2 Mg at 2.02 Å (139° apart) and 2 Ac at 2.80 Å", "F2": "2 Ac at 2.44 Å (117° apart) and 3 Cs (1 at 3.02 and 2 at 3.80 Å)", "F3": "1 Mg at 1.98 Å, 1 Ac at 2.48 Å and 2 Cs at 3.04 and 3.25 Å"}, "shortest_distances_of_other_pairs_Å": {"Mg–Mg": 3.78, "Mg–Ac": 3.81, "Cs–Mg": 3.92}, "lowest_mixture_of_other_formulas": [{"formula": "Cs7Mg6F19", "space_group": "C2/m", "share_of_atoms": 0.508, "formation_energy_eV_per_atom": -3.472, "structure_is_by_analogy": true}, {"formula": "AcF3", "space_group": "P6_3cm", "share_of_atoms": 0.444, "formation_energy_eV_per_atom": -4.577, "structure_is_by_analogy": true}, {"formula": "MgF2", "space_group": "P4_2/mnm", "share_of_atoms": 0.048, "formation_energy_eV_per_atom": -3.835, "structure_is_from": "the Materials Project"}], "energy_above_that_mixture_meV_per_atom": 77}, "structure": {"cell": {"a": 7.559, "b": 8.336, "c": 10.303}, "sites": [["Cs", "4e", 0, 0.25, 0.5835], ["Mg", "4c", 0.25, 0.25, 0.25], ["Ac", "4a", 0, 0, 0], ["F", "4e", 0, 0.25, 0.1813], ["F", "4e", 0, 0.25, 0.8771], ["F", "16j", 0.2267, 0.079, 0.3825]], "relaxed_in": "r²SCAN", "before_relaxation": {"source": "a calculated one from the Alexandria database", "space_group": "Imma", "cell": {"a": 7.689, "b": 8.399, "c": 10.435}, "sites": [["Cs", "4e", 0, 0.25, 0.584], ["Mg", "4c", 0.25, 0.25, 0.25], ["Ac", "4a", 0, 0, 0], ["F", "4e", 0, 0.25, 0.1847], ["F", "4e", 0, 0.25, 0.879], ["F", "16j", 0.231, 0.077, 0.3827]]}}, "notes_on_the_results": {"notes": ["Through its 6 F, Mg shares edges with 4 Ac, and corners with 2 Mg (Mg–F–Mg 139°). Through its 8 F, Ac shares edges with 4 Mg and 2 Ac. That count leaves out Cs.", "No moments survive from a start with parallel spins.", "The band gap is indirect, from a point near k = (0, 0.54, 0) to Γ. The least direct gap lies at Γ. Here k is in the reciprocal axes of the conventional cell."]}, "run_times": {"relaxation_and_ground_state": ["The learned potential PET-MAD, first guess at the structure, which DFT may not use (18 atoms): 9 s on 4 vCPUs (AMD EPYC).", "r²SCAN single point, 3 runs (18 atoms): from 21 s (3×3×3 k-mesh) to 59 s (5×5×5 k-mesh) on 4 vCPUs (Intel Xeon), summing to 1.9 min.", "r²SCAN relaxation (18 atoms, 3×3×3 k-mesh, 6 steps): 3.2 min on 4 vCPUs (Intel Xeon).", "r²SCAN single point with band energies (18 atoms, 3×3×3 k-mesh, bands at 53 k-points): 15 s on 16 vCPUs (Intel Xeon).", "r²SCAN single point with band energies (18 atoms, 3×3×3 k-mesh, bands at 16 k-points): 29 s on 4 vCPUs (Intel Xeon).", "r²SCAN+SOC single point with band energies (18 atoms, 3×3×3 k-mesh, bands at 11 k-points): 38 s on 16 vCPUs (AMD EPYC).", "Together these used 37 vCPU-minutes."]}}